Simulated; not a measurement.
{"formula": "Pd2Ga", "space_group": "Pnma", "property": "relaxed structure and ground state", "method": {"name": "optB86b-vdW", "program": "VASP 6.6.1", "in_general": "The crystal is relaxed with density functional theory in VASP, a plane-wave PAW code, using optB86b-vdW, a nonlocal van der Waals functional, with spin. DFT starts from a learned potential's guess (PET-MAD or PET-OMat) where that lies near the starting structure, and from the starting structure too where the guess goes far. A few collinear magnetic orders are tried wherever a moment survives, and the relaxation keeps the starting symmetry unless such an order lowers it. All this is at 0 K, for perfectly ordered crystals, without zero-point energy, spin–orbit coupling or a Hubbard U. VASP gives the energies, forces and stresses, and our own optimiser moves the atoms and the cell, with the stress corrected for the finite cutoff."}, "structure": {"cell": {"a": 5.523, "b": 4.072, "c": 7.832}, "sites": [["Pd", "4c", 0.0416, 0.25, 0.2086], ["Pd", "4c", 0.1639, 0.25, 0.5665], ["Ga", "4c", 0.203, 0.25, 0.8927]], "relaxed_in": "optB86b-vdW", "starting_structure": "a measured one from the Crystallography Open Database", "before_relaxation": {"space_group": "Pnma", "cell": {"a": 5.483, "b": 4.056, "c": 7.786}, "sites": [["Pd", "4c", 0.0429, 0.25, 0.2106], ["Pd", "4c", 0.1651, 0.25, 0.5666], ["Ga", "4c", 0.2016, 0.25, 0.8932]]}}, "values": {"volume_Å3_per_atom": 14.68, "density_g_per_cm3": 10.65, "formation_energy_eV_per_atom": -0.631, "band_gap_eV": 0.0, "magnetic_order": "none"}, "measured": ["Measured at 295 K: a = 5.483 Å, b = 4.056 Å and c = 7.786 Å (Kovnir et al., Zeitschrift für Kristallographie - New Crystal Structures 223, 7, 2008; COD 8102983). The relaxed volume is 1.7% larger. In the measured cell, the relaxed fractional coordinates put every atom within 0.02 Å of its measured place."], "notes_on_the_results": {"notes": ["Relaxed Pd₂Ga: space group Pnma, 12 atoms in the primitive cell, 14.68 Å³ per atom, 10.65 g/cm³", "Neighbours: Pd1 has 5 Ga (2 at 2.57, 1 at 2.63 and 2 at 2.87 Å) and 8 Pd at 2.83 to 3.00 Å. Pd2 has 5 Ga (3 at 2.56, 1 at 2.57 and 1 at 3.00 Å) and 8 Pd at 2.83 to 3.00 Å. Ga has 10 Pd at 2.56 to 3.00 Å. The shortest Ga–Ga distance is 3.46 Å.", "Formation energy: −0.631 eV per atom, from fcc Pd (space group Fm-3m, ferromagnetic in optB86b-vdW, unlike the real metal) and α-Ga (space group Cmce).", "Magnetism: no moments. No lower state came from starting with parallel spins.", "Band gap (optB86b-vdW): none, so it is a metal. The density of states at the Fermi level, averaged over about 0.1 eV, is 0.42 per eV per atom."]}, "run_times": {"this_calculation": ["VASP, optB86b-vdW single point, 4 runs (12 atoms): from 60 s (140 k-points, light settings) to 3.0 min (140 k-points, spin-polarised, light settings) on 16 vCPUs, summing to 7.9 min.", "The learned potential PET-OMat, finite-difference Hessian to precondition DFT's relaxation (12 atoms): 7 s on 4 vCPUs (Intel Xeon).", "VASP, optB86b-vdW relaxation (12 atoms, 120 k-points, 3 steps): 3.7 min on 16 vCPUs (AMD EPYC).", "VASP, optB86b-vdW single point with band energies (12 atoms, 240 k-points, bands at 137 k-points): 5.5 min on 16 vCPUs (Intel Xeon).", "Together these used 4.6 vCPU-hours."]}}